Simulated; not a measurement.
{"formula": "CaTiTeO6", "space_group": "P312", "property": "lattice thermal conductivity", "of": {"temperature_K": 300}, "method": {"name": "the phonons' Boltzmann equation with three-phonon, four-phonon and isotope scattering, and wave-like tunnelling between branches, on forces from r²SCAN", "program": "The DFT code, phono3py 4.13 and FourPhonon 1.3, with our own scripts for the force constants", "known_error": "In our test of r²SCAN near 300 K on 44 crystals that are bonded in three dimensions, it lay typically 13% above single crystals' measured values and 50% above polycrystals', and one in ten was off by a factor of 2."}, "notes": ["The crystal is taken as perfectly ordered, and any mixing of its elements on one kind of site, as in a solid solution, would usually lower the conductivity, and greatly if their masses differ widely.", "The conductivity is a mean over directions, for the perfect lattice as it is at 0 K, whether or not that survives to this temperature.", "The force constants were fitted to the forces in 158 randomly displaced supercells, with Born charges found by perturbation theory with r²SCAN.", "The strongest bonds set the cubic forces' share, which says little of a loosely held atom.", "The carriers' medians are weighted by the heat that each mode carries, and that of the free path needn't be the product of the other two. These medians follow whichever modes still carry the heat, so more scattering can raise them.", "Branches are counted from the lowest at each wavevector.", "The phonons' mesh has 1,331 wavevectors, and a listed mode's share of the heat is that of all its equivalent wavevectors together. The modes nearest Γ also stand for the longer waves that the mesh misses, so their shares, and those of the lowest frequencies, depend on the mesh.", "Tunnelling between branches is in the conductivity, and is left out of the shares of the heat and of the medians.", "Wavevectors q are in the reciprocal axes of the conventional cell.", "The values leave out spin–orbit coupling.", "The remaining notes are on the crystal's structure and ground state.", "In a wide-gap oxide of Ti, V, Nb, Ta, Mo or W, the gap in r²SCAN is typically 0 to 15% below the measured edge of absorption, by our tests."], "values": {"conductivity_W_per_m_K": 7.1, "conductivity_by_axis_W_per_m_K": {"a": 8.4, "b": 8.4, "c": 4.5}, "isotopically_pure_conductivity_W_per_m_K": 7.2, "conductivity_in_100_nm_grains_W_per_m_K": 4.9, "conductivity_by_axis_within_one_100_nm_grain_W_per_m_K": {"a": 5.8, "b": 5.8, "c": 3.1}, "frequency_below_which_heat_is_carried_in_100_nm_grains_cm-1": {"50%": 90, "90%": 234}, "percent_of_heat_by_the_lowest_three_branches_in_100_nm_grains": 71, "lattice_thermal_diffusivity_mm2_per_s": 3.0, "isochoric_heat_capacity_MJ_per_m3_K": 2.37, "heat_carriers": {"median_free_path_nm": 30, "median_speed_km_per_s": 3.1, "median_lifetime_ps": 8.8, "percent_of_heat_capacity_that_carries_half_the_heat": 1.4}, "frequency_below_which_heat_is_carried_cm-1": {"50%": 78, "90%": 188}, "percent_of_heat_by_frequency_cm-1": {"0 to 50": 21, "50 to 100": 48, "100 to 150": 16, "150 to 200": 6, "200 to 250": 3, "250 to 300": 1, "over 300": 5}, "percent_of_heat_by_branch": {"1": 24, "2": 25, "3": 30, "4": 9, "5": 1, "6": 2, "7 to 27": 9}, "modes_that_carry_the_most_heat": [{"branch": 3, "at": "q = (1/11, 0, 0)", "equivalent_wavevectors": 6, "frequency_cm-1": 51, "speed_km_per_s": 7.4, "lifetime_ps": 38, "percent_of_heat": 8.8}, {"branch": 1, "at": "q = (1/11, 0, 1/11)", "equivalent_wavevectors": 12, "frequency_cm-1": 30, "speed_km_per_s": 3.4, "lifetime_ps": 47, "percent_of_heat": 3.8}, {"branch": 3, "at": "q = (1/11, 0, 1/11)", "equivalent_wavevectors": 12, "frequency_cm-1": 58, "speed_km_per_s": 6.6, "lifetime_ps": 11, "percent_of_heat": 3.5}, {"branch": 2, "at": "q = (1/11, 0, 1/11)", "equivalent_wavevectors": 12, "frequency_cm-1": 32, "speed_km_per_s": 3.9, "lifetime_ps": 30, "percent_of_heat": 3.2}, {"branch": 3, "at": "q = (0, 0, 1/11)", "equivalent_wavevectors": 2, "frequency_cm-1": 31, "speed_km_per_s": 5.0, "lifetime_ps": 64, "percent_of_heat": 2.2}, {"branch": 2, "at": "q = (1/11, 0, 0)", "equivalent_wavevectors": 6, "frequency_cm-1": 27, "speed_km_per_s": 4.0, "lifetime_ps": 31, "percent_of_heat": 2.1}, {"branch": 3, "at": "q = (1/11, 1/11, 0)", "equivalent_wavevectors": 6, "frequency_cm-1": 87, "speed_km_per_s": 7.0, "lifetime_ps": 12, "percent_of_heat": 1.9}, {"branch": 1, "at": "q = (1/11, 0, 0)", "equivalent_wavevectors": 6, "frequency_cm-1": 20, "speed_km_per_s": 2.8, "lifetime_ps": 52, "percent_of_heat": 1.8}], "heat_capacity_weighted_anharmonic_linewidth_percent_of_frequency": 1.7, "cubic_forces_at_classical_thermal_displacements_percent_of_harmonic": 14, "four_phonon_percent_of_heat_carrying_phonons_scattering": 4, "tunnelling_percent_of_conductivity": 3}, "structure": {"cell": {"a": 5.16, "c": 5.007}, "sites": [["Ca", "1a", 0, 0, 0], ["Ti", "1d", "1/3", "2/3", 0.5], ["Te", "1f", "2/3", "1/3", 0.5], ["O", "6l", 0.3758, 0.0061, 0.7131]], "relaxed_in": "r²SCAN", "starting_structure": "a calculated one, made by putting other elements into a structure from the Materials Project or the Crystallography Open Database and relaxing it with the learned potential PET-OMat"}, "ground_state": {"method": "r²SCAN", "program": "dft", "energy_above_hull_meV_per_atom": 0, "magnetic_order": "none"}, "notes_on_the_results": {"notes": ["The conductivity would be 4% higher without four-phonon scattering, and 1% higher in the relaxation-time approximation.", "Our own correction for the longest sound waves, which phono3py's mesh samples poorly, gives 11% of the conductivity.", "The grains' walls are taken to scatter every phonon. The conductivity in grains includes 0.22 W/(m K) of tunnelling, which was calculated again with the walls' scattering added to the modes' widths. The values by axis within one grain include tunnelling.", "Tunnelling isn't calculated again for the mean values without four-phonon scattering and with one isotope of each element, but is held at 0.22 W/(m K).", "By the fitted force constants, the lowest optical mode at Γ is 119 cm⁻¹, moving the atoms mostly along c, with 54% of its kinetic energy on Ti and 35% on Te; and the lowest mode of the waves that double the cell, at L, is 70 cm⁻¹, with 32% of its kinetic energy on Ca, 26% on Te, 22% on Ti and 20% on O. A mode can be low because its atoms are heavy, so these shares needn't show which atom is held most loosely.", "A separate calculation of its harmonic spectrum, by frozen waves, found no imaginary mode at its own wavevectors."]}, "run_times": {"this_property": ["Drawing of randomly displaced supercells: 2 s on 4 vCPUs (AMD EPYC).", "r²SCAN single point, 148 runs: from 8 s (27 atoms, 12 k-points) to 25 s (45 atoms, 2×2×2 k-mesh) on 4 vCPUs (AMD EPYC), summing to 37 min.", "r²SCAN single point, 14 runs (45 atoms, 12 k-points): 8 to 11 s each on 16 vCPUs (AMD EPYC), summing to 2.2 min.", "r²SCAN DFPT permittivity and Born charges with their ground state (9 atoms, 96 k-points, further k-points of its own for the field's response): 14 s on 4 vCPUs (AMD EPYC).", "phono3py and FourPhonon, phonon Boltzmann transport with three-phonon scattering and randomly sampled four-phonon processes, after a fit of force constants to given forces (9 atoms, 1,331 three-phonon q-points): 4.1 min on 16 vCPUs (AMD EPYC).", "Together these used 4.2 vCPU-hours."]}}